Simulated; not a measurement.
{"formula": "Fe6NiPt5", "space_group": "Immm", "property": "magnetic ground state among collinear orders", "method": {"name": "r²SCAN", "program": "dft", "known_error": "On metals of V to Ni other than oxides and halides in our tests, it told rightly whether a magnet has a net moment or is an antiferromagnet in 82 of 96, made strong magnets' net moments 14% too large on average, and gave moments to 13 of 22 that have no magnetic order. Its competing phases and elements may have used any of our builds. Put on one zero, their energies agreed within 0.13 meV per atom in nine of ten, but about one magnetic run in fifty ended in another state."}, "notes": ["The moments are spins alone, and a site's is that within a sphere whose radius is about 0.4 of its atom's shortest bond.", "A label such as Fe1 counts that element's sites, in the structure's order.", "The values with spin–orbit coupling rest on a further run, with no atom moved and the spins started along c. All the others leave it out.", "Moments that are too large can reverse the polarisation's sign, as they do in iron.", "r²SCAN puts the magnetic metals Cr, Fe and Co too low in energy beside many of their compounds, so one that has been made can seem unstable, most of all where that element is among its competing phases.", "In our tests r²SCAN made most magnetic metals' net moments too large, a few by over half. A weak moment can be several times too large, and even a large one may not be real."], "caution": "Some of these results are doubtful; see the notes after them.", "structure": {"cell": {"a": 3.809, "b": 7.429, "c": 11.453}, "sites": [["Fe", "4g", 0, 0.2462, 0], ["Fe", "8l", 0, 0.2527, 0.3363], ["Ni", "2b", 0, 0.5, 0.5], ["Pt", "2c", 0.5, 0.5, 0], ["Pt", "4i", 0, 0, 0.1601], ["Pt", "4j", 0.5, 0, 0.3313]], "relaxed_in": "r²SCAN", "starting_structure": "a calculated one from the Alexandria database"}, "values": {"magnetic_order": "ferromagnetic", "kind_of_order_is_decided_in_this_method": true, "net_moment_μB_per_formula_unit": 21.37, "magnetisation_T": 1.54, "site_moments_μB": {"Fe1": 3.21, "Fe2": 3.24, "Ni": 0.84, "Pt1": 0.4, "Pt2": 0.4, "Pt3": 0.4}, "spin_polarisation_at_fermi_level_percent": -55, "with_spin_orbit": {"sizes_of_spin_moments_μB": {"Fe": 3.22, "Ni": 0.84, "Pt": 0.39}, "net_spin_moment_μB_per_formula_unit": 21.28}, "without_it_on_the_same_k_points": {"sizes_of_spin_moments_μB": {"Fe": 3.23, "Ni": 0.84, "Pt": 0.4}, "net_spin_moment_μB_per_formula_unit": 21.36}, "list_of_orders": [{"order": "parallel spins", "energy_meV_per_magnetic_atom": 0}, {"order": "spins opposed in none of the Fe1–Fe2 pairs at 2.67 Å, none of the Fe2–Fe2 pairs at 2.75 Å and half of the Fe1–Fe1 pairs at 3.65 Å", "energy_meV_per_magnetic_atom": 37}, {"order": "spins opposed in none of the Fe1–Fe2 pairs at 2.67 Å, none of the Fe2–Fe2 pairs at 2.75 Å and all of the Fe1–Fe1 pairs at 3.65 Å", "energy_meV_per_magnetic_atom": 63}, {"order": "spins opposed in all of the Fe1–Fe2 pairs at 2.67 Å, all of the Fe2–Fe2 pairs at 2.75 Å and all of the Fe1–Fe1 pairs at 3.65 Å", "energy_meV_per_magnetic_atom": 111}]}, "ground_state": {"method": "r²SCAN", "program": "dft", "energy_above_hull_meV_per_atom": 8}, "notes_on_the_results": {"notes": ["By their coarse meshes of k-points, the list's energies can be several meV off.", "The polarisation is averaged over about 0.1 eV, and is negative since it favours the minority spin.", "This is the lowest state found from 20 collinear starts. The list's distances and energies, per Fe or Ni atom, are from rougher runs with fewer k-points, on the structure relaxed from parallel spins. With the two compared states relaxed and with the full k-points, the best other state of short period (spins opposed in none of the Fe1–Fe2 pairs at 2.67 Å, none of Fe2–Fe2 at 2.75 Å and all of Fe1–Fe1 at 3.65 Å) lies 60 meV per Fe or Ni atom higher. An order that turns over less often, as with two layers up and two down, or unevenly, as with one spin in four, lies closer to parallel spins, at +37 meV per Fe or Ni atom in the rougher runs, but isn't counted as the best other state. The list leaves out further states, from +86 up."]}}